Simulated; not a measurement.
{"formula": "CaMgB6O8(OH)6·3H2O", "space_group": "P2/c", "property": "electric field gradients and quadrupole couplings", "method": {"name": "r²SCAN", "program": "dft", "known_error": "In our tests on 74 crystals, 83 quadrupole couplings of various elements lay typically 10% from the measured ones, and within 25% four times in five, though small ones can be far off."}, "notes": ["The gradients are for atoms at rest. Vzz is the tensor's principal value of largest size. A coupling is the size of eQVzz/h, for the isotope's tabulated quadrupole moment Q (Stone, IAEA, INDC(NDS)-0833, 2021). A site's number counts its element's sites in the structure's order.", "Our tests had no ²H. Where water or a CH₃, NH₃ or NH₄ group turns, a measured coupling is an average, and can be far smaller.", "The remaining notes are on the crystal's structure and ground state.", "The gap in r²SCAN is typically 20 to 30% too narrow, by our tests."], "caution": "Some of these results are doubtful; see the notes after them.", "values": {"sites": {"Ca": {"Vzz_1e21_V_per_m2": -1.86, "asymmetry": 0.17, "isotope": "43Ca", "quadrupole_coupling_size_MHz": 1.83, "highest_NQR_line_MHz": 0.392}, "Mg": {"Vzz_1e21_V_per_m2": 2.13, "asymmetry": 0.46, "isotope": "25Mg", "quadrupole_coupling_size_MHz": 10.2, "highest_NQR_line_MHz": 2.96}, "H1": {"Vzz_1e21_V_per_m2": 3.22, "asymmetry": 0.07, "isotope": "2H", "quadrupole_coupling_size_MHz": 0.222, "highest_NQR_line_MHz": 0.171}, "H2": {"Vzz_1e21_V_per_m2": 4.25, "asymmetry": 0.07, "isotope": "2H", "quadrupole_coupling_size_MHz": 0.294, "highest_NQR_line_MHz": 0.225}, "H3": {"Vzz_1e21_V_per_m2": 3.52, "asymmetry": 0.12, "isotope": "2H", "quadrupole_coupling_size_MHz": 0.244, "highest_NQR_line_MHz": 0.19}, "H4": {"Vzz_1e21_V_per_m2": 3.14, "asymmetry": 0.12, "isotope": "2H", "quadrupole_coupling_size_MHz": 0.217, "highest_NQR_line_MHz": 0.169}, "H5": {"Vzz_1e21_V_per_m2": 2.75, "asymmetry": 0.07, "isotope": "2H", "quadrupole_coupling_size_MHz": 0.19, "highest_NQR_line_MHz": 0.146}, "H6": {"Vzz_1e21_V_per_m2": 3.58, "asymmetry": 0.11, "isotope": "2H", "quadrupole_coupling_size_MHz": 0.248, "highest_NQR_line_MHz": 0.193}, "B1": {"Vzz_1e21_V_per_m2": 0.38, "asymmetry": 0.54, "Vzz_axis": "towards a neighbouring O", "isotope": "11B", "quadrupole_coupling_size_MHz": 0.377, "highest_NQR_line_MHz": 0.198}, "B2": {"Vzz_1e21_V_per_m2": 2.52, "asymmetry": 0.05, "Vzz_axis": "at 88° to its shortest bond (to O)", "isotope": "11B", "quadrupole_coupling_size_MHz": 2.47, "highest_NQR_line_MHz": 1.24}, "B3": {"Vzz_1e21_V_per_m2": 0.35, "asymmetry": 0.9, "Vzz_axis": "towards a neighbouring O", "isotope": "11B", "quadrupole_coupling_size_MHz": 0.346, "highest_NQR_line_MHz": 0.195}, "O1": {"Vzz_1e21_V_per_m2": 10.2, "asymmetry": 0.99, "isotope": "17O", "quadrupole_coupling_size_MHz": 6.33, "highest_NQR_line_MHz": 1.68}, "O2": {"Vzz_1e21_V_per_m2": 10.6, "asymmetry": 0.7, "isotope": "17O", "quadrupole_coupling_size_MHz": 6.53, "highest_NQR_line_MHz": 1.82}, "O3": {"Vzz_1e21_V_per_m2": 12.6, "asymmetry": 0.7, "isotope": "17O", "quadrupole_coupling_size_MHz": 7.83, "highest_NQR_line_MHz": 2.18}, "O4": {"Vzz_1e21_V_per_m2": 8.3, "asymmetry": 0.94, "isotope": "17O", "quadrupole_coupling_size_MHz": 5.14, "highest_NQR_line_MHz": 1.37}, "O5": {"Vzz_1e21_V_per_m2": 8.35, "asymmetry": 0.15, "isotope": "17O", "quadrupole_coupling_size_MHz": 5.17, "highest_NQR_line_MHz": 1.54}, "O6": {"Vzz_1e21_V_per_m2": 8.44, "asymmetry": 0.38, "isotope": "17O", "quadrupole_coupling_size_MHz": 5.23, "highest_NQR_line_MHz": 1.53}, "O7": {"Vzz_1e21_V_per_m2": 7.17, "asymmetry": 0.36, "isotope": "17O", "quadrupole_coupling_size_MHz": 4.44, "highest_NQR_line_MHz": 1.3}, "O8": {"Vzz_1e21_V_per_m2": -11.6, "asymmetry": 0.94, "isotope": "17O", "quadrupole_coupling_size_MHz": 7.19, "highest_NQR_line_MHz": 1.92}, "O9": {"Vzz_1e21_V_per_m2": -13.3, "asymmetry": 0.82, "isotope": "17O", "quadrupole_coupling_size_MHz": 8.2, "highest_NQR_line_MHz": 2.24}}}, "structure": {"cell": {"a": 11.73, "b": 6.665, "c": 8.218, "beta": 102.67}, "sites": [["Ca", "2e", 0, 0.0243, 0.25], ["Mg", "2b", 0.5, 0.5, 0], ["H", "4g", 0.0593, 0.334, 0.0107], ["H", "4g", 0.1551, 0.5074, 0.2217], ["H", "4g", 0.2818, 0.4734, 0.5278], ["H", "4g", 0.4003, 0.1277, 0.9499], ["H", "4g", 0.4307, 0.287, 0.2399], ["H", "4g", 0.4775, 0.1465, 0.5985], ["B", "4g", 0.1157, 0.2615, 0.5505], ["B", "4g", 0.2684, 0.0043, 0.656], ["B", "4g", 0.2758, 0.2135, 0.4074], ["O", "2f", 0.5, 0.3767, 0.25], ["O", "4g", 0.0097, 0.2166, 0.973], ["O", "4g", 0.1458, 0.4684, 0.6037], ["O", "4g", 0.1514, 0.2292, 0.3931], ["O", "4g", 0.1741, 0.1126, 0.6784], ["O", "4g", 0.3095, 0.1592, 0.2524], ["O", "4g", 0.3253, 0.0528, 0.5321], ["O", "4g", 0.3321, 0.4085, 0.4631], ["O", "4g", 0.451, 0.2201, 0.9043]], "relaxed_in": "r²SCAN", "starting_structure": "a calculated one from the Materials Project"}, "ground_state": {"method": "r²SCAN", "program": "dft", "energy_above_hull_meV_per_atom": 0, "magnetic_order": "none"}, "notes_on_the_results": {"notes": ["By Löwdin's projections, B1's p orbital along the axis of Vzz holds 0.57 electrons, and the two across it 0.59 each on average; B2's p orbital along the axis of Vzz holds 0.52 electrons, and the two across it 0.61 each on average; B3's p orbital along the axis of Vzz holds 0.58 electrons, and the two across it 0.58 each on average. These counts move charge from anions to cations, so they compare only between sites with like neighbours, and to about 0.03 electron. In our tests an imbalance of under 0.2 electron followed the gradient poorly.", "Where the asymmetry is near 1, Vzz's sign and axis say little."]}, "run_times": {"this_property": ["r²SCAN single point with electric field gradients (74 atoms, 60 k-points): 17 s on 16 vCPUs (AMD EPYC).", "r²SCAN single point (74 atoms, 60 k-points): 37 s on 16 vCPUs (AMD EPYC).", "Together these used 14 vCPU-minutes."]}}